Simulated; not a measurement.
{"series": "Ions by the loss of H from TaHFₙ, in the gas", "what_changes": "the number of F ligands, n", "about": "These values are gathered from the members' own records, and the series may have further members that aren't given here. A pair of members is compared in the methods that have both. The methods disagree on it if two put it in opposite orders, each by more than any stated margin, and it's otherwise too close to tell if one is within that margin. Signs are counted likewise. A percentage is null where the mean size is within the margin. Agreement between methods doesn't show that they're right.", "quantities": [{"quantity": "the threshold at 0 K of dissociative attachment, with the electron on what is lost, in eV", "methods_and_checks": ["A threshold is the least energy that an electron has to bring for the parts at rest, with no barrier or resonance calculated, and a negative one means that the step gives out energy. Single points in PySCF, in a triple-zeta basis with diffuse functions (quadruple zeta for CCSD(T)), on ωB97X-D3(BJ) structures, with a shared spin–orbit shift and, unless the value is vertical, zero-point energy. A member may never have been made. Each ion has the lowest form that any start reached. Other isomers weren't searched for, and may lie lower. Thresholds of attachment aren't checked against measurements."], "members": [{"member": "e⁻ + TaH → Ta + H⁻", "note": "The methods disagree on the spin of TaH: the quintet is lower in PBE0-D3(BJ) and r²SCAN-D4, by up to 0.21 eV. The relaxed TaH is taken as the triplet in every method. One determinant may give only part of the spin–orbit lowering of the free Ta, so thresholds that produce it may be too high.", "ωB97M-V": 1.57, "PBE0-D3(BJ)": 1.73, "r²SCAN-D4": 1.94, "B2GP-PLYP-D3(BJ)": 1.77, "CCSD(T)": 1.63}, {"member": "e⁻ + TaHF → TaF + H⁻", "note": "The doublet of TaHF lies too close to its quartet to be sure of its spin. In the reference determinant of CCSD(T), TaF is a mixture of spins (⟨S²⟩ is 2.16, against 2.00 for a pure triplet), which makes CCSD(T) and B2GP-PLYP-D3(BJ) less sure.", "ωB97M-V": 1.92, "PBE0-D3(BJ)": 2.33, "r²SCAN-D4": 2.43, "B2GP-PLYP-D3(BJ)": 2.23, "CCSD(T)": 1.93}, {"member": "e⁻ + TaHF2 → TaF2 + H⁻", "note": "The methods disagree on the spin of TaF2: the doublet is lower in ωB97M-V, by up to 0.05 eV. The relaxed TaF2 is taken as the quartet in every method. The singlet of TaHF2 lies too close to its triplet to be sure of its spin.", "ωB97M-V": 2.48, "PBE0-D3(BJ)": 2.48, "r²SCAN-D4": 2.45, "B2GP-PLYP-D3(BJ)": 2.6, "CCSD(T)": 2.41}, {"member": "e⁻ + TaHF3 → TaF3 + H⁻", "ωB97M-V": 1.8, "PBE0-D3(BJ)": 2.05, "r²SCAN-D4": 2.08, "B2GP-PLYP-D3(BJ)": 2.01, "CCSD(T)": 1.79}, {"member": "e⁻ + TaHF4 → TaF4 + H⁻", "ωB97M-V": 2.14, "PBE0-D3(BJ)": 2.23, "r²SCAN-D4": 2.21, "B2GP-PLYP-D3(BJ)": 2.36, "CCSD(T)": 2.21}], "agreement": {"margin": 0.05, "all methods": {"on_each_member's_sign": {"agree": 5, "disagree": 0}, "on_each_pair's_order": {"agree": 8, "disagree": 1, "too_close_to_tell": 1}}, "PBE0-D3(BJ) against ωB97M-V": {"on_each_member's_sign": {"agree": 5, "disagree": 0}, "on_each_pair's_order": {"agree": 9, "disagree": 1}, "mean_difference": 0.182, "mean_absolute_difference_as_percent_of_the_mean_size": 9.2, "mean_absolute_difference_in_changes_between_members_as_percent_of_their_mean_size": 45.4}, "r²SCAN-D4 against ωB97M-V": {"on_each_member's_sign": {"agree": 5, "disagree": 0}, "on_each_pair's_order": {"agree": 8, "disagree": 1, "too_close_to_tell": 1}, "mean_difference": 0.24, "mean_absolute_difference_as_percent_of_the_mean_size": 12.7, "mean_absolute_difference_in_changes_between_members_as_percent_of_their_mean_size": 63.9}, "B2GP-PLYP-D3(BJ) against ωB97M-V": {"on_each_member's_sign": {"agree": 5, "disagree": 0}, "on_each_pair's_order": {"agree": 10, "disagree": 0}, "mean_difference": 0.212, "mean_absolute_difference_as_percent_of_the_mean_size": 10.7, "mean_absolute_difference_in_changes_between_members_as_percent_of_their_mean_size": 18.5}, "CCSD(T) against ωB97M-V": {"on_each_member's_sign": {"agree": 5, "disagree": 0}, "on_each_pair's_order": {"agree": 10, "disagree": 0}, "mean_difference": 0.012, "mean_absolute_difference_as_percent_of_the_mean_size": 2.2, "mean_absolute_difference_in_changes_between_members_as_percent_of_their_mean_size": 16.2}}}, {"quantity": "the threshold at 0 K of dissociative ionisation, in eV", "methods_and_checks": ["A threshold is the least energy that an electron has to bring for the parts at rest, with no barrier or resonance calculated, and a negative one means that the step gives out energy. Single points in PySCF, in a triple-zeta basis with diffuse functions (quadruple zeta for CCSD(T)), on ωB97X-D3(BJ) structures, with a shared spin–orbit shift and, unless the value is vertical, zero-point energy. A member may never have been made. Each ion has the lowest form that any start reached. Other isomers weren't searched for, and may lie lower. The check that follows covers only the members that are marked as within it. On 16 measured thresholds of dissociative ionisation (of halomethanes, three hydrides and three carbonyls), ωB97M-V is off by a mean of 0.25 eV (2.1%), which passes the limit of 3% that was set beforehand, as do its trends."], "members": [{"member": "e⁻ + TaH → Ta⁺ + H + 2 e⁻", "note": "The methods disagree on the spin of TaH: the quintet is lower in PBE0-D3(BJ) and r²SCAN-D4, by up to 0.21 eV. The relaxed TaH is taken as the triplet in every method. The spin–orbit shift, which is only rough for a transition metal's ions, is 0.16 eV for this value. Its own record has more doubts.", "ωB97M-V": 10.05, "PBE0-D3(BJ)": 9.71, "r²SCAN-D4": 9.87, "B2GP-PLYP-D3(BJ)": 9.89, "CCSD(T)": 9.99}, {"member": "e⁻ + TaHF → TaF⁺ + H + 2 e⁻", "note": "The doublet of TaHF lies too close to its quartet to be sure of its spin.", "ωB97M-V": 10.43, "PBE0-D3(BJ)": 10.37, "r²SCAN-D4": 10.44, "B2GP-PLYP-D3(BJ)": 10.32, "CCSD(T)": 10.36}, {"member": "e⁻ + TaHF2 → TaF2⁺ + H + 2 e⁻", "note": "The singlet of TaHF2 lies too close to its triplet to be sure of its spin.", "ωB97M-V": 11.23, "PBE0-D3(BJ)": 11.16, "r²SCAN-D4": 11.16, "B2GP-PLYP-D3(BJ)": 11.14, "CCSD(T)": 11.24}, {"member": "e⁻ + TaHF3 → TaF3⁺ + H + 2 e⁻", "ωB97M-V": 10.85, "PBE0-D3(BJ)": 10.73, "r²SCAN-D4": 10.73, "B2GP-PLYP-D3(BJ)": 10.71, "CCSD(T)": 10.78}], "agreement": {"margin": 0.05, "all methods": {"on_each_member's_sign": {"agree": 4, "disagree": 0}, "on_each_pair's_order": {"agree": 6, "disagree": 0}}, "PBE0-D3(BJ) against ωB97M-V": {"on_each_member's_sign": {"agree": 4, "disagree": 0}, "on_each_pair's_order": {"agree": 6, "disagree": 0}, "mean_difference": -0.147, "mean_absolute_difference_as_percent_of_the_mean_size": 1.4, "mean_absolute_difference_in_changes_between_members_as_percent_of_their_mean_size": 22.5}, "r²SCAN-D4 against ωB97M-V": {"on_each_member's_sign": {"agree": 4, "disagree": 0}, "on_each_pair's_order": {"agree": 6, "disagree": 0}, "mean_difference": -0.09, "mean_absolute_difference_as_percent_of_the_mean_size": 0.9, "mean_absolute_difference_in_changes_between_members_as_percent_of_their_mean_size": 15.7}, "B2GP-PLYP-D3(BJ) against ωB97M-V": {"on_each_member's_sign": {"agree": 4, "disagree": 0}, "on_each_pair's_order": {"agree": 6, "disagree": 0}, "mean_difference": -0.125, "mean_absolute_difference_as_percent_of_the_mean_size": 1.2, "mean_absolute_difference_in_changes_between_members_as_percent_of_their_mean_size": 6.1}, "CCSD(T) against ωB97M-V": {"on_each_member's_sign": {"agree": 4, "disagree": 0}, "on_each_pair's_order": {"agree": 6, "disagree": 0}, "mean_difference": -0.0475, "mean_absolute_difference_as_percent_of_the_mean_size": 0.5, "mean_absolute_difference_in_changes_between_members_as_percent_of_their_mean_size": 6.3}}}, {"quantity": "the threshold at 0 K of dissociative attachment, with the electron on what remains, in eV", "methods_and_checks": ["A threshold is the least energy that an electron has to bring for the parts at rest, with no barrier or resonance calculated, and a negative one means that the step gives out energy. Single points in PySCF, in a triple-zeta basis with diffuse functions (quadruple zeta for CCSD(T)), on ωB97X-D3(BJ) structures, with a shared spin–orbit shift and, unless the value is vertical, zero-point energy. A member may never have been made. Each ion has the lowest form that any start reached. Other isomers weren't searched for, and may lie lower. Thresholds of attachment aren't checked against measurements."], "members": [{"member": "e⁻ + TaH → Ta⁻ + H", "note": "The methods disagree on the spin of TaH: the quintet is lower in PBE0-D3(BJ) and r²SCAN-D4, by up to 0.21 eV. The relaxed TaH is taken as the triplet in every method. The spin–orbit shift, which is only rough for a transition metal's ions, is 0.26 eV for this value. Its own record has more doubts.", "ωB97M-V": 2.55, "PBE0-D3(BJ)": 2.18, "r²SCAN-D4": 2.39, "B2GP-PLYP-D3(BJ)": 2.48, "CCSD(T)": 2.38}, {"member": "e⁻ + TaHF → TaF⁻ + H", "note": "The doublet of TaHF lies too close to its quartet to be sure of its spin.", "ωB97M-V": 2.13, "PBE0-D3(BJ)": 2.22, "r²SCAN-D4": 2.32, "B2GP-PLYP-D3(BJ)": 2.2, "CCSD(T)": 2.08}, {"member": "e⁻ + TaHF2 → TaF2⁻ + H", "note": "The methods disagree on the spin of TaF2⁻: the singlet is lower in r²SCAN-D4, by up to 0.10 eV. The relaxed TaF2⁻ is taken as the triplet in every method. The singlet of TaHF2 lies too close to its triplet to be sure of its spin.", "ωB97M-V": 1.72, "PBE0-D3(BJ)": 1.85, "r²SCAN-D4": 2.06, "B2GP-PLYP-D3(BJ)": 1.72, "CCSD(T)": 1.67}, {"member": "e⁻ + TaHF3 → TaF3⁻ + H", "ωB97M-V": 1.87, "PBE0-D3(BJ)": 1.88, "r²SCAN-D4": 2.0, "B2GP-PLYP-D3(BJ)": 1.79, "CCSD(T)": 1.75}], "agreement": {"margin": 0.05, "all methods": {"on_each_member's_sign": {"agree": 4, "disagree": 0}, "on_each_pair's_order": {"agree": 4, "disagree": 1, "too_close_to_tell": 1}}, "PBE0-D3(BJ) against ωB97M-V": {"on_each_member's_sign": {"agree": 4, "disagree": 0}, "on_each_pair's_order": {"agree": 4, "disagree": 0, "too_close_to_tell": 2}, "mean_difference": -0.035, "mean_absolute_difference_as_percent_of_the_mean_size": 7.3, "mean_absolute_difference_in_changes_between_members_as_percent_of_their_mean_size": 57.5}, "r²SCAN-D4 against ωB97M-V": {"on_each_member's_sign": {"agree": 4, "disagree": 0}, "on_each_pair's_order": {"agree": 5, "disagree": 1}, "mean_difference": 0.125, "mean_absolute_difference_as_percent_of_the_mean_size": 9.9, "mean_absolute_difference_in_changes_between_members_as_percent_of_their_mean_size": 56.7}, "B2GP-PLYP-D3(BJ) against ωB97M-V": {"on_each_member's_sign": {"agree": 4, "disagree": 0}, "on_each_pair's_order": {"agree": 6, "disagree": 0}, "mean_difference": -0.02, "mean_absolute_difference_as_percent_of_the_mean_size": 2.7, "mean_absolute_difference_in_changes_between_members_as_percent_of_their_mean_size": 18.9}, "CCSD(T) against ωB97M-V": {"on_each_member's_sign": {"agree": 4, "disagree": 0}, "on_each_pair's_order": {"agree": 6, "disagree": 0}, "mean_difference": -0.0975, "mean_absolute_difference_as_percent_of_the_mean_size": 4.7, "mean_absolute_difference_in_changes_between_members_as_percent_of_their_mean_size": 15.6}}}]}